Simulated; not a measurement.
{"formula": "La4BiTe3", "space_group": "R-3m", "property": "relaxed structure and formation energy", "method": {"name": "r²SCAN+rVV10", "program": "dft"}, "notes": ["A learned potential took the relaxation's first steps, and DFT finished it. No distortion of lower symmetry was looked for, except any that an order of spins or orbitals brings, so the crystal may be unstable against one.", "The values with spin–orbit coupling rest on a further run, with no atom moved. All the others leave it out.", "The hull is built from a list of measured and predicted phases of these elements, in the same method. Most of those were relaxed by a learned potential and then loosely by DFT, which in a few left the potential's cell as it was.", "Without spin–orbit coupling, which lowers free atoms of Tl, Pb, Bi and Po, the cohesive energy is too high.", "The states at the Fermi level are averaged over about 0.1 eV.", "A label such as La1 counts that element's sites, in the structure's order.", "The formation energy is relative to double hcp La, rhombohedral Bi and trigonal Te."], "values": {"formation_energy_eV_per_atom": -1.716, "energy_above_hull_meV_per_atom": 4, "cohesive_energy_eV_per_atom": 5.09, "band_gap_eV": 0.0, "states_at_fermi_level_per_eV_per_atom": 0.58, "unenhanced_sommerfeld_coefficient_mJ_per_K2_per_mol_of_atoms": 1.36, "density_g_per_cm3": 6.93, "volume_Å3_per_atom": 34.38, "magnetic_order": "none", "formation_energy_with_spin_orbit_eV_per_atom": -1.707, "band_gap_with_spin_orbit_eV": 0.0, "states_at_fermi_level_with_spin_orbit_per_eV_per_atom": 0.59, "dimensions_of_bonding": 3, "is_polar": false, "nearest_neighbours_Å": {"La–Te": 3.23, "La–Bi": 3.26}, "neighbours": {"La1": "6 Te (3 at 3.23 and 3 at 3.25 Å) [LaTe₆ octahedron]", "La2": "3 Bi at 3.26 Å and 3 Te at 3.26 Å", "Bi": "6 La at 3.26 Å [octahedron]", "Te1": "6 La at 3.23 Å", "Te2": "6 La (3 at 3.25 and 3 at 3.26 Å)"}, "lowest_mixture_of_other_formulas": [{"formula": "LaTe", "space_group": "Fm-3m", "share_of_atoms": 0.5, "formation_energy_eV_per_atom": -1.842, "structure_is_from": "the Materials Project"}, {"formula": "La2BiTe", "space_group": "I4_1/amd", "share_of_atoms": 0.5, "formation_energy_eV_per_atom": -1.598, "structure_is_from": "Alexandria"}], "energy_above_that_mixture_meV_per_atom": 4}, "structure": {"cell": {"a": 4.607, "c": 44.885}, "sites": [["La", "6c", 0, 0, 0.126], ["La", "6c", 0, 0, 0.3754], ["Bi", "3a", 0, 0, 0], ["Te", "3b", 0, 0, 0.5], ["Te", "6c", 0, 0, 0.2491]], "relaxed_in": "r²SCAN+rVV10", "before_relaxation": {"source": "a calculated one from the Alexandria database", "space_group": "R-3m", "cell": {"a": 4.627, "c": 44.943}, "sites": [["La", "6c", 0, 0, 0.126], ["La", "6c", 0, 0, 0.3758], ["Bi", "3a", 0, 0, 0], ["Te", "3b", 0, 0, 0.5], ["Te", "6c", 0, 0, 0.249]]}}, "notes_on_the_results": {"notes": ["Through its 6 Te, La1 shares edges with 12 La, and corners with 6 La (La–Te–La 180°). Through its 3 Te, La2 shares edges with 3 La, and corners with 9 La (La–Te–La 90 to 180°). That count leaves out Bi.", "Another structure of this formula, one from Alexandria in space group I4/mmm, lies 4 meV per atom below the crystal, which counts as a tie, and has nearly the same volume.", "No lower state came from starting with parallel or opposed spins."], "on_the_method": {"known_error": "On compounds with a large volume per atom in our tests, it missed measured formation enthalpies by 0.06 eV per atom and volumes by 1.7% on average. Its competing phases and elements may have used any of our builds. Put on one zero, their energies agreed within 0.13 meV per atom in nine of ten, but about one magnetic run in fifty ended in another state."}}, "run_times": {"relaxation_and_ground_state": ["The learned potential PET-MAD, first guess at the structure, which DFT may not use (8 atoms): 11 s on 4 vCPUs (Intel Xeon).", "r²SCAN+rVV10 single point, 7 runs (8 atoms): from 11 s to 24 s (both of those: 128 k-points, spin-polarised, light settings) on 4 vCPUs (AMD EPYC), summing to 1.8 min.", "r²SCAN+rVV10 single point, 3 runs (16 atoms, 64 k-points, spin-polarised, light settings): 8 to 14 s each on 16 vCPUs, summing to 36 s.", "r²SCAN+rVV10 relaxation (8 atoms, 128 k-points, 5 steps): 8 s on 16 vCPUs (AMD EPYC).", "r²SCAN+rVV10 single point with band energies (8 atoms, 196 k-points, bands at 88 k-points): 10 s on 16 vCPUs (Intel Xeon).", "r²SCAN+rVV10 single point with density of states (8 atoms, 100 k-points, 800-point k-mesh for the density of states): 12 s on 16 vCPUs (Intel Xeon).", "r²SCAN+rVV10+SOC single point with density of states (8 atoms, 100 k-points, 800-point k-mesh for the density of states): 28 s on 16 vCPUs (AMD EPYC).", "Together these used 33 vCPU-minutes."]}}